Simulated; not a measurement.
{"formula": "Ba6Au3Sb", "space_group": "P2_1/m", "property": "Mössbauer parameters", "of": {"nucleus": "121Sb"}, "method": {"name": "r²SCAN", "program": "dft", "known_error": "In our tests its isomer shifts missed 16 measured ones by 0.5 mm/s on average, and its quadrupole couplings missed 83 measured ones of various elements, three of them Sb's, by 10% in the median."}, "notes": ["The parameters are for atoms at rest. Velocities are for the γ ray of 37.13 keV. The coupling is eQVzz, for the ground level's tabulated quadrupole moment Q of −543 mb (Stone, IAEA, INDC(NDS)-0833, 2021).", "The isomer shift is against InSb, from the density at the nucleus by a straight line that is fitted to the measured shifts of 16 sites. In our tests that line put InSb itself at +0.47 mm/s, and not at zero. How well it ranks similar crystals hasn't been tested.", "Spin–orbit coupling is left out, which can move the gradients at and beside Au and Sb. In our tests it moved some heavy elements' by next to nothing, and Bi's in Bi₂Se₃ by over half."], "structure": {"cell": {"a": 13.369, "b": 4.833, "c": 13.805, "beta": 107.85}, "sites": [["Ba", "2e", 0.0247, 0.25, 0.3888], ["Ba", "2e", 0.1045, 0.25, 0.9381], ["Ba", "2e", 0.3806, 0.25, 0.5405], ["Ba", "2e", 0.5789, 0.25, 0.9012], ["Ba", "2e", 0.696, 0.25, 0.2424], ["Ba", "2e", 0.7654, 0.25, 0.7291], ["Au", "2e", 0.0628, 0.25, 0.1658], ["Au", "2e", 0.3456, 0.25, 0.9234], ["Au", "2e", 0.816, 0.25, 0.4982], ["Sb", "2e", 0.4497, 0.25, 0.3074]], "relaxed_in": "r²SCAN", "starting_structure": "a calculated one from the Alexandria database"}, "values": {"sites": {"Sb": {"isomer_shift_mm_per_s": 1.01, "quadrupole_coupling_mm_per_s": 1.95, "Vzz_1e21_V_per_m2": -4.44, "asymmetry": 0.38, "Vzz_axis": "along b"}}}, "ground_state": {"method": "r²SCAN", "program": "dft", "energy_above_hull_meV_per_atom": 41, "magnetic_order": "none"}, "notes_on_the_results": {"notes": ["By Löwdin's projections, Sb's valence shell holds 1.55 s and 3.98 p electrons, of which the p orbital along the axis of Vzz holds 1.34 electrons, and the two across it 1.32 each on average. These counts move charge from anions to cations, so they compare only between sites with like neighbours, and to about 0.03 electron. In our tests an imbalance of under 0.2 electron followed the gradient poorly. In a few test crystals an s electron was worth about −19 mm/s of shift, and a p electron +1."]}, "run_times": {"this_property": ["r²SCAN single point with electric field gradients, 2 runs (20 atoms): 37 s (224 k-points) and 47 s (100 k-points) on 16 vCPUs.", "r²SCAN single point (20 atoms, 100 k-points): 85 s on 16 vCPUs (Intel Xeon).", "Together these used 45 vCPU-minutes."]}}